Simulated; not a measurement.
{"formula": "BaAgScS3", "space_group": "P2_1/m", "property": "refractive index and optical absorption", "method": {"name": "r²SCAN by independent particles, moved to HSE06's gap, without excitons, local fields, phonons or spin–orbit coupling", "program": "dft", "known_error": "In our tests on 54 crystals with direct gaps over 1.2 eV, it missed the refractive index measured below the gap by 3% on average, while Abbe numbers were about a quarter too high, and absorption near the edge was often only half the measured."}, "notes": ["The onsets share the error of HSE06's gap. In our tests on 80 compounds of Cu or Ag, HSE06 missed the measured gap by 0.35 eV on average, and was usually too narrow.", "Coordinates of k are in the reciprocal axes of the conventional cell.", "The remaining notes are on the crystal's structure and ground state.", "r²SCAN puts Cu's and Ag's filled d levels too high, so such a compound's gap is typically 0.6 to 1.1 eV too narrow, and can close."], "caution": "Some of these results are doubtful; see the notes after them.", "values": {"refractive_index_at_long_wavelengths": 2.49, "electronic_permittivity": 6.19, "refractive_index_at_589_nm": 2.7, "refractive_index_at_589_nm_by_polarisation": {"at 25° from a": 2.62, "along b": 2.72, "at 43° from c": 2.75}, "birefringence_at_long_wavelengths": 0.077, "birefringence_at_589_nm": 0.126, "abbe_number": null, "onset_of_direct_absorption_at_1_per_μm_eV": 2.49, "onset_above_band_gap_eV": 0.82, "onset_of_direct_absorption_at_10_per_μm_eV": 3.35, "direct_absorption_at_589_nm_per_μm": 0.29, "efficiency_of_an_ideal_solar_cell_0.5_μm_thick_by_direct_absorption_percent": 10.5}, "structure": {"cell": {"a": 8.046, "b": 4.003, "c": 9.129, "beta": 107.89}, "sites": [["Ag", "2e", 0.0951, 0.25, 0.0954], ["Ba", "2e", 0.2246, 0.25, 0.756], ["Sc", "2e", 0.6778, 0.25, 0.6514], ["S", "2e", 0.111, 0.25, 0.3723], ["S", "2e", 0.542, 0.25, 0.3586], ["S", "2e", 0.731, 0.25, 0.9525]], "relaxed_in": "r²SCAN", "starting_structure": "a calculated one from the Open Quantum Materials Database"}, "ground_state": {"method": "r²SCAN", "program": "dft", "energy_above_hull_meV_per_atom": 25, "magnetic_order": "none"}, "notes_on_the_results": {"notes": ["Every transition is moved up by 0.62 eV, which makes the least direct gap 1.79 eV, as in HSE06. The band gap in HSE06 is 1.66 eV, and without phonons nothing is absorbed between the two.", "The transition across r²SCAN's least direct gap, at a point near k = (0, 0, 0.22), is weak: its Kane energy 2|p|²/m is 0.01 eV, as a mean over polarisations. The first transition at that point whose mean Kane energy is 1 eV or more lies 1.78 eV higher.", "Direct absorption that is under 1 per μm, but can still matter in a thick piece, begins at the least direct gap of 1.79 eV.", "Some polarisation reaches 1 per μm at 2.16 eV, and at 2.75 eV all of them do, a spread of 0.60 eV. The first polarisation lies along b and the last at 23° from c, 90° apart.", "Up to 9 eV, the mean ε₂, smoothed, has peaks of 7.7 at 4.0 eV and 7.7 at 5.5 eV.", "Light of 589 nm lies above the direct gap, so the index there is the real part of a complex one, which we haven't tested and which can change fast with the wavelength. The mean index rises by 0.1860 from 656 to 486 nm, for an Abbe number of 9.1, which doesn't count, since the crystal absorbs at or near those wavelengths.", "Sunlight (AM1.5G) offers 23.6 mA/cm² above the band gap of 1.66 eV, of which a film 500 nm thick on a mirror, with no reflection at its front, absorbs 8.5 by direct transitions. With only the radiative loss of a perfect absorber with that gap, a film's efficiency would be 10.5%."]}, "run_times": {"this_property": ["HSE06 single point with band energies (12 atoms, 70 k-points, bands at 3 k-points): 41 s on 16 vCPUs (AMD EPYC).", "r²SCAN single point with independent-particle optics, 2 runs (12 atoms, 60 k-points): 19 s (1 k-point for the optics, 38 empty bands) and 7.2 min (73 empty bands) on 4 vCPUs (AMD EPYC).", "Together these used 41 vCPU-minutes."]}}